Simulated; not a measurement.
{"formula": "V2NiRh9", "space_group": "P4/mmm", "property": "relaxed structure and formation energy", "method": {"name": "r²SCAN", "program": "dft", "known_error": "On magnetic metals in our tests, it missed measured formation enthalpies by 0.08 eV per atom and volumes by 2% on average. Its competing phases and elements may have used any of our builds. Put on one zero, their energies agreed within 0.13 meV per atom in nine of ten, but about one magnetic run in fifty ended in another state."}, "notes": ["A learned potential took the relaxation's first steps, and DFT finished it. No distortion of lower symmetry was looked for, except any that an order of spins or orbitals brings, so the crystal may be unstable against one.", "The hull is built from a list of measured and predicted phases of these elements, in the same method. Most of those were relaxed by a learned potential and then loosely by DFT, which in a few left the potential's cell as it was.", "In our tests the cohesive energies of 22 transition metals missed by 0.4 eV per atom on average, and a compound carries its elements' errors in proportion.", "The states at the Fermi level are averaged over about 0.1 eV.", "A label such as Rh1 counts that element's sites, in the structure's order.", "The formation energy is relative to bcc V, ferromagnetic fcc Ni and fcc Rh.", "Our list of phases has no other structure of this formula, so none was compared.", "r²SCAN can give a metal moments that are too large, or that the real one lacks, and can choose the wrong order."], "structure": {"cell": {"a": 3.766, "c": 11.267}, "sites": [["V", "2g", 0, 0, 0.3282], ["Ni", "1a", 0, 0, 0], ["Rh", "1c", 0.5, 0.5, 0], ["Rh", "2e", 0, 0.5, 0.5], ["Rh", "2h", 0.5, 0.5, 0.3339], ["Rh", "4i", 0, 0.5, 0.1685]], "relaxed_in": "r²SCAN", "before_relaxation": {"source": "a calculated one from the Alexandria database", "space_group": "P4/mmm", "cell": {"a": 3.81, "c": 11.391}, "sites": [["V", "2g", 0, 0, 0.3284], ["Ni", "1a", 0, 0, 0], ["Rh", "1c", 0.5, 0.5, 0], ["Rh", "2e", 0, 0.5, 0.5], ["Rh", "2h", 0.5, 0.5, 0.3338], ["Rh", "4i", 0, 0.5, 0.1684]]}}, "values": {"formation_energy_eV_per_atom": -0.27, "energy_above_hull_meV_per_atom": 19, "cohesive_energy_eV_per_atom": 5.52, "band_gap_eV": 0.0, "states_at_fermi_level_per_eV_per_atom": 0.89, "unenhanced_sommerfeld_coefficient_mJ_per_K2_per_mol_of_atoms": 2.11, "density_g_per_cm3": 11.29, "volume_Å3_per_atom": 13.32, "magnetic_order": "antiferromagnetic", "kind_of_order_is_decided_in_this_method": true, "net_moment_μB_per_formula_unit": 0.0, "dimensions_of_bonding": 3, "is_polar": false, "nearest_neighbours_Å": {"V–Rh": 2.6, "Rh–Rh": 2.65, "Ni–Rh": 2.66}, "neighbours": {"V": "12 Rh (4 at 2.60, 4 at 2.66 and 4 at 2.70 Å) [cuboctahedron]", "Ni": "12 Rh (4 at 2.66 and 8 at 2.67 Å) [cuboctahedron]", "Rh1": "4 Ni at 2.66 Å and 8 Rh at 2.67 Å [cuboctahedron]", "Rh2": "8 Rh (4 at 2.65 and 4 at 2.66 Å) and 4 V at 2.70 Å [cuboctahedron]", "Rh3": "8 Rh at 2.65 Å and 4 V at 2.66 Å [cuboctahedron]", "Rh4": "2 V at 2.60 Å, 8 Rh (2 at 2.65, 4 at 2.66 and 2 at 2.67 Å) and 2 Ni at 2.67 Å [cuboctahedron]"}, "shortest_distances_of_other_pairs_Å": {"V–Ni": 3.7, "V–V": 3.77, "Ni–Ni": 3.77}, "lowest_mixture_of_other_formulas": [{"formula": "VRh5", "space_group": "Cmmm", "share_of_atoms": 0.75, "formation_energy_eV_per_atom": -0.291, "structure_is_from": "OQMD"}, {"formula": "VRh3", "space_group": "P6_3/mmc", "share_of_atoms": 0.167, "formation_energy_eV_per_atom": -0.424, "structure_is_from": "the Materials Project"}, {"formula": "Ni", "share_of_atoms": 0.083}], "energy_above_that_mixture_meV_per_atom": 19}, "notes_on_the_results": {"notes": ["The VRh₃ in the mixture lies 9 meV per atom below a measured form, which is in space group Pm-3m (COD 1523066)."]}, "run_times": {"relaxation_and_ground_state": ["The learned potential PET-OMat, first guess at the structure, which DFT may not use (12 atoms): 9 s on 4 vCPUs (Intel Xeon).", "r²SCAN single point, 3 runs (12 atoms): from 15 s (288 k-points, light settings) to 29 s (288 k-points, spin-polarised, light settings) on 4 vCPUs (AMD EPYC), summing to 61 s.", "r²SCAN single point, 6 runs (spin-polarised): from 20 s (24 atoms, 144 k-points, light settings) to 69 s (24 atoms, 400 k-points) on 16 vCPUs, summing to 3.4 min.", "r²SCAN relaxation, 2 runs (spin-polarised, 4 steps): 16 s (12 atoms, 256 k-points) and 43 s (24 atoms, 120 k-points) on 16 vCPUs.", "r²SCAN single point, 2 runs (24 atoms, 144 k-points, spin-polarised, light settings): 84 s to 1.8 min each on 16 vCPUs (AMD EPYC).", "r²SCAN single point with band energies (24 atoms, 400 k-points, bands at 152 k-points, spin-polarised): 1.8 min on 16 vCPUs (Intel Xeon).", "Together these used 2.6 vCPU-hours."]}}